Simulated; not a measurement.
{"material": "amorphous SiO₂/largely crystalline HfO₂ with an oxide layer of 75% Ta and 25% Y", "family": "dipole layers between amorphous silica and largely crystalline hafnia", "design": {"dopant": "Ta", "codopant": "Y", "share": 25}, "added_cations_1e14_per_cm2": {"Ta": 5.44, "Y": 1.81}, "method": "Learned potentials made this structure. NEP89 quenched the two films, and PET-MAD relaxed them, and then, with every mass set to 25 u, melted the middle of the stack at 5000 K, held it at 3200 K for 4.5 ps, cooled it to 1400 K in 9 ps and then to 100 K, and relaxed it. r²SCAN at 500 eV (PAW, Γ point, dipole correction) then relaxed it for up to 12 steps, towards 0.12 eV/Å. Atoms tagged 0 stayed where the potentials put them, and those tagged 2 moved as one body. The undoped stacks' and crystalline oxides' values were calculated beforehand in the DFT code, with the same PAW files. A threshold shift is the vacuum step of a blank, which is the same stack with a layer of HfO₂, less this stack's.", "check_against_measurements": "This method missed its check: for six elements, differences between mean shifts were 0.32 V off, where 0.25 was allowed and predicting no change gives 0.44. That supports a large change's direction, and not its size. The other quantities are unchecked. Measured with Y alone, in other stacks: −0.14 V for 0.1 nm of its oxide, and −0.22 V for 0.7 nm (Zheng et al., IEEE Transactions on Electron Devices, 2022).", "limits": "There is no silicon channel, gate metal or fixed charge, and the layer was put at the interface by hand. The potentials have no explicit long-range electrostatics. PET-MAD's energies favour large dipoles more than r²SCAN's do, so it probably exaggerates differences between layers. The slab's free faces can set its gap. The melt's height is fixed by an assumed volume for each oxide, which the added thickness mostly repeats.", "note": "This is one small glass. Its step scatters from glass to glass by 0.6 to 1.2 V, depending on the layer, so only the mean of many is a prediction. A state's shares are as the DFT code divides it among the atoms, and another division would give other shares.", "zero_of_the_shifts": "The blank only adds HfO₂ to HfO₂, which should shift nothing, yet its vacuum step lies 0.26 ± 0.05 V from that of the stack with no layer, for an unknown cause. So the zero of these shifts is unsure by about that much, and those from the blank were mostly more negative than the measured ones. This layer's mean shift is negative from the blank and positive from the stack with no layer, so the calculation doesn't show which way it moves a threshold.", "threshold_shift_of_all_cells_V": {"mean": -0.207, "standard_error": 0.069, "cells": 126, "mean_from_the_stack_with_no_layer": 0.056}, "r2SCAN": {"vacuum_step_hafnia_less_silica_eV": -0.002, "slab_gap_eV": 3.151, "highest_filled_state_shares": {"O": 0.94, "Si": 0.0, "Hf": 0.06, "Y": 0.0, "Ta": 0.0}, "lowest_empty_state_shares": {"O": 0.38, "Si": 0.01, "Hf": 0.03, "Y": 0.01, "Ta": 0.57}, "threshold_shift_V": -1.82, "largest_force_left_eV_per_angstrom": 0.322, "dopants": {"Ta": {"effective_coordination_number": 5.19, "oxygen_bond_angstrom": 1.945, "share_of_its_oxygens_on_Si": 0.27, "share_of_its_oxygens_on_Hf": 0.65}, "Y": {"effective_coordination_number": 3.71, "oxygen_bond_angstrom": 2.188, "share_of_its_oxygens_on_Si": 0.56, "share_of_its_oxygens_on_Hf": 0.22}}, "Si_O_Si_bridges": 38, "oxygens_on_one_Si": 20, "O_O_bonds": 0}, "structure_from_the_learned_potentials": {"cell_angstrom": [10.5, 10.5, 30.0], "elements": "O O Si O O O O O O Si Si Si Si O O Si O Si O O O Si Si O O Si O O Si O O O O Si O Si Si O O Si O O O O O O O O Si O O O Si O O O O Si Si Si Si O Si Si O O O O O Si O O Hf O O Hf O Hf Hf O O O Hf Hf O O Hf O Hf O Hf O O O Hf O Hf O O O O O Hf O O O O O O O O O O O O O O O O Hf O O Hf Hf O O O Hf O O Hf Hf O O O Hf O O Hf Hf O Hf Hf Hf O Y Ta O O O O O Ta O O Y O O O Ta Ta O Ta O O O O O O Ta", "tags": "11001001010010001110111011101010100111100110100101100101011000010011101021212121212121112222221211111221222211121111211111121122221122221221212211111111111111111111111111", "positions_angstrom": [[0.734, 2.958, 12.753], [4.238, 8.412, 10.136], [0.344, 5.976, 6.417], [9.718, 9.804, 5.606], [4.825, 2.086, 10.408], [4.152, 6.838, 8.104], [7.251, 0.693, 5.49], [9.027, 10.086, 12.15], [0.529, 8.757, 7.725], [8.192, 9.498, 10.802], [0.458, 9.596, 9.097], [3.5, 6.407, 6.677], [4.744, 4.556, 12.603], [6.832, 5.11, 6.967], [0.654, 3.058, 8.149], [5.507, 4.121, 6.836], [7.207, 10.457, 9.921], [8.498, 0.635, 13.363], [8.007, 5.639, 9.383], [6.113, 8.684, 8.11], [2.206, 2.448, 10.156], [5.444, 3.501, 9.956], [8.326, 6.268, 13.324], [4.323, 5.068, 6.22], [9.304, 0.268, 14.695], [10.085, 7.749, 17.764], [4.374, 10.397, 19.691], [5.189, 3.599, 8.344], [0.802, 2.095, 9.43], [5.562, 2.706, 5.964], [7.261, 8.331, 11.297], [8.28, 10.356, 7.693], [0.899, 9.153, 14.271], [6.818, 10.139, 8.377], [4.544, 0.043, 5.574], [3.38, 1.724, 11.019], [4.832, 2.549, 16.653], [5.635, 3.332, 13.165], [9.59, 9.157, 9.956], [5.759, 1.071, 6.127], [3.595, 9.379, 7.724], [4.866, 6.005, 13.371], [7.008, 3.534, 10.369], [9.48, 6.137, 7.347], [3.425, 1.899, 12.621], [8.721, 3.647, 7.698], [3.735, 7.748, 5.715], [1.508, 8.863, 10.129], [0.486, 8.895, 6.09], [10.151, 2.025, 10.543], [7.594, 7.556, 13.941], [1.92, 6.02, 6.895], [4.563, 8.34, 8.528], [9.796, 6.647, 12.788], [1.916, 9.595, 5.646], [4.754, 4.625, 10.956], [0.292, 7.362, 5.521], [2.964, 9.136, 10.839], [7.94, 4.803, 10.787], [8.717, 0.44, 6.222], [3.476, 9.358, 6.096], [0.119, 4.393, 5.939], [10.071, 3.192, 6.933], [9.893, 2.874, 11.91], [9.642, 1.796, 6.22], [0.574, 0.648, 8.721], [2.626, 8.62, 12.322], [3.189, 0.18, 10.669], [2.317, 0.595, 14.525], [8.234, 5.179, 7.834], [8.767, 2.127, 12.792], [5.866, 0.78, 7.723], [6.63, 5.95, 22.983], [4.657, 3.764, 19.82], [4.882, 7.064, 22.692], [5.256, 1.472, 13.846], [6.629, 4.577, 24.455], [4.838, 1.815, 20.22], [1.383, 3.287, 24.083], [6.572, 8.31, 20.766], [3.132, 4.578, 24.454], [2.079, 9.45, 19.158], [8.382, 8.537, 24.079], [0.197, 10.397, 19.224], [1.384, 9.792, 22.496], [1.5, 0.87, 17.688], [8.64, 4.91, 20.228], [9.977, 3.432, 20.422], [3.13, 5.95, 22.981], [3.131, 9.827, 24.455], [10.131, 0.704, 22.979], [10.131, 4.58, 24.456], [3.132, 2.137, 24.51], [6.632, 7.387, 24.508], [0.367, 2.818, 17.42], [1.383, 4.541, 22.499], [2.062, 2.684, 14.169], [0.62, 2.084, 15.566], [2.342, 5.396, 20.534], [6.616, 1.056, 20.895], [9.622, 1.629, 18.413], [8.38, 4.542, 22.5], [8.382, 3.286, 24.083], [4.229, 1.643, 17.941], [10.132, 2.139, 24.507], [3.13, 7.386, 24.506], [4.882, 1.815, 22.693], [10.132, 7.39, 24.507], [4.625, 8.842, 17.88], [1.667, 3.535, 18.634], [9.601, 4.215, 16.857], [8.38, 9.791, 22.495], [0.906, 7.048, 18.359], [10.069, 6.172, 20.885], [5.738, 1.516, 15.77], [0.042, 8.753, 20.473], [8.381, 7.066, 22.692], [3.23, 7.784, 20.886], [6.771, 5.602, 20.712], [0.536, 0.03, 15.691], [3.929, 5.861, 16.367], [7.327, 3.273, 19.726], [1.434, 7.199, 20.287], [6.631, 0.701, 22.983], [3.754, 2.945, 15.475], [10.313, 0.946, 20.898], [10.131, 9.83, 24.449], [1.382, 8.537, 24.079], [4.881, 9.788, 22.498], [1.383, 1.818, 22.692], [8.499, 1.708, 20.219], [1.636, 3.532, 20.588], [4.882, 4.539, 22.497], [6.632, 2.137, 24.509], [6.632, 9.828, 24.454], [4.882, 8.534, 24.081], [2.385, 7.235, 14.365], [8.381, 1.818, 22.691], [3.131, 0.701, 22.983], [8.5, 8.519, 20.547], [1.381, 7.067, 22.691], [4.818, 8.426, 20.026], [10.13, 5.952, 22.983], [4.882, 3.286, 24.081], [5.625, 3.808, 17.332], [0.254, 8.404, 12.39], [5.945, 4.815, 19.041], [7.81, 5.239, 18.301], [6.898, 0.447, 13.38], [9.66, 6.986, 16.373], [3.171, 4.344, 13.147], [8.815, 7.6, 18.769], [3.051, 5.588, 14.7], [9.373, 4.284, 11.312], [8.326, 5.165, 14.567], [5.875, 8.087, 12.972], [4.672, 8.217, 15.153], [5.127, 6.562, 18.742], [8.538, 10.211, 19.561], [8.452, 5.589, 16.409], [3.189, 10.342, 17.995], [2.974, 1.944, 20.864], [2.976, 9.214, 14.376], [2.657, 9.464, 16.334], [7.395, 5.658, 12.066], [1.629, 4.542, 15.151], [4.475, 10.012, 13.467], [6.755, 6.687, 16.455], [10.321, 9.33, 17.351], [5.07, 7.295, 16.767]]}, "structure_after_r2SCAN": {"cell_angstrom": [10.5, 10.5, 30.0], "elements": "O O Si O O O O O O Si Si Si Si O O Si O Si O O O Si Si O O Si O O Si O O O O Si O Si Si O O Si O O O O O O O O Si O O O Si O O O O Si Si Si Si O Si Si O O O O O Si O O Hf O O Hf O Hf Hf O O O Hf Hf O O Hf O Hf O Hf O O O Hf O Hf O O O O O Hf O O O O O O O O O O O O O O O O Hf O O Hf Hf O O O Hf O O Hf Hf O O O Hf O O Hf Hf O Hf Hf Hf O Y Ta O O O O O Ta O O Y O O O Ta Ta O Ta O O O O O O Ta", "tags": "11001001010010001110111011101010100111100110100101100101011000010011101021212121212121112222221211111221222211121111211111121122221122221221212211111111111111111111111111", "positions_angstrom": [[0.691, 3.056, 12.627], [4.256, 8.478, 10.122], [0.344, 5.976, 6.417], [9.718, 9.804, 5.606], [4.789, 2.153, 10.417], [4.152, 6.838, 8.104], [7.251, 0.693, 5.49], [8.946, 10.148, 12.135], [0.529, 8.757, 7.725], [8.182, 9.529, 10.794], [0.458, 9.596, 9.097], [3.5, 6.407, 6.677], [4.593, 4.779, 12.468], [6.832, 5.11, 6.967], [0.654, 3.058, 8.149], [5.507, 4.121, 6.836], [7.214, 10.511, 9.901], [8.369, 0.735, 13.274], [7.975, 5.692, 9.348], [6.113, 8.684, 8.11], [2.153, 2.496, 10.135], [5.397, 3.563, 9.949], [8.049, 6.428, 13.23], [4.323, 5.068, 6.22], [9.074, 0.431, 14.671], [9.738, 8.244, 17.557], [4.204, 10.593, 19.446], [5.189, 3.599, 8.344], [0.761, 2.102, 9.427], [5.562, 2.706, 5.964], [7.179, 8.394, 11.227], [8.28, 10.356, 7.693], [0.804, 9.681, 13.923], [6.818, 10.139, 8.377], [4.544, 0.043, 5.574], [3.335, 1.811, 11.002], [4.834, 2.778, 16.514], [5.527, 3.612, 13.069], [9.598, 9.178, 9.961], [5.759, 1.071, 6.127], [3.595, 9.379, 7.724], [4.629, 6.275, 13.154], [6.953, 3.596, 10.354], [9.48, 6.137, 7.347], [3.355, 2.062, 12.581], [8.721, 3.647, 7.698], [3.735, 7.748, 5.715], [1.531, 8.878, 10.126], [0.486, 8.895, 6.09], [10.066, 2.071, 10.485], [7.27, 7.694, 13.819], [1.92, 6.02, 6.895], [4.563, 8.34, 8.528], [9.538, 6.79, 12.748], [1.916, 9.595, 5.646], [4.635, 4.737, 10.818], [0.292, 7.362, 5.521], [2.98, 9.217, 10.797], [7.868, 4.874, 10.755], [8.717, 0.44, 6.222], [3.476, 9.358, 6.096], [0.119, 4.393, 5.939], [10.071, 3.192, 6.933], [9.826, 2.95, 11.839], [9.642, 1.796, 6.22], [0.574, 0.648, 8.721], [2.816, 8.723, 12.301], [3.17, 0.261, 10.65], [2.283, 0.894, 14.644], [8.234, 5.179, 7.834], [8.695, 2.226, 12.718], [5.866, 0.78, 7.723], [6.505, 6.662, 22.755], [4.515, 4.028, 19.695], [4.756, 7.775, 22.464], [5.217, 1.762, 13.821], [6.503, 5.289, 24.227], [4.625, 2.037, 19.965], [1.257, 3.998, 23.855], [6.403, 8.829, 20.539], [3.006, 5.289, 24.226], [1.918, 9.701, 18.961], [8.256, 9.248, 23.851], [0.087, 10.888, 19.047], [1.258, 10.504, 22.268], [1.409, 1.15, 17.435], [8.488, 5.536, 20.002], [9.788, 4.025, 20.21], [3.004, 6.662, 22.752], [3.005, 10.539, 24.227], [10.006, 1.415, 22.751], [10.006, 5.292, 24.228], [3.006, 2.848, 24.281], [6.506, 8.098, 24.28], [0.266, 3.28, 17.148], [1.257, 5.253, 22.271], [2.009, 2.913, 14.077], [0.409, 2.378, 15.354], [1.764, 5.732, 19.929], [6.491, 1.611, 20.637], [9.507, 2.152, 18.155], [8.254, 5.253, 22.272], [8.256, 3.998, 23.854], [4.154, 1.863, 17.746], [10.006, 2.85, 24.279], [3.005, 8.098, 24.277], [4.756, 2.527, 22.464], [10.006, 8.101, 24.279], [4.466, 9.105, 17.587], [1.601, 3.549, 18.496], [9.619, 4.829, 16.794], [8.254, 10.503, 22.267], [0.561, 7.5, 18.066], [9.848, 6.839, 20.679], [5.863, 1.814, 15.7], [-0.12, 9.288, 20.266], [8.255, 7.778, 22.463], [3.113, 7.853, 20.62], [6.589, 6.137, 20.465], [0.356, 0.353, 15.549], [3.634, 6.028, 16.199], [7.233, 3.835, 19.557], [1.212, 7.644, 19.949], [6.505, 1.412, 22.754], [3.802, 3.04, 15.27], [10.248, 1.593, 20.646], [10.005, 10.541, 24.22], [1.257, 9.248, 23.851], [4.755, 10.5, 22.27], [1.257, 2.53, 22.464], [8.394, 2.257, 19.963], [1.363, 3.889, 20.401], [4.757, 5.251, 22.269], [6.506, 2.848, 24.28], [6.506, 10.539, 24.226], [4.756, 9.246, 23.853], [1.798, 7.41, 14.069], [8.255, 2.529, 22.463], [3.005, 1.413, 22.755], [8.339, 9.088, 20.405], [1.255, 7.778, 22.462], [4.675, 8.635, 19.766], [10.005, 6.664, 22.755], [4.757, 3.997, 23.853], [5.522, 4.077, 17.212], [0.332, 8.298, 12.429], [5.783, 5.094, 18.928], [7.598, 5.694, 18.069], [6.76, 0.602, 13.222], [9.263, 7.532, 16.154], [3.022, 4.562, 13.009], [8.525, 8.11, 18.628], [2.864, 5.962, 14.457], [9.309, 4.369, 11.258], [8.067, 5.341, 14.481], [5.655, 8.418, 12.824], [4.253, 8.226, 14.883], [4.88, 6.823, 18.523], [8.456, 10.771, 19.388], [8.26, 5.977, 16.253], [3.018, 10.573, 17.773], [2.813, 2.177, 20.669], [2.791, 9.524, 14.29], [2.362, 9.529, 16.203], [7.229, 5.73, 11.967], [1.615, 4.729, 15.047], [4.371, 10.336, 13.585], [6.464, 6.955, 16.214], [10.055, 9.815, 17.215], [4.788, 7.462, 16.592]]}, "run_times": ["melt and quench of 2 cells with the learned potential PET-MAD, 64 runs (170 atoms): 2,291 to 6,774 s each on 4 vCPUs (AMD EPYC, Intel Xeon).", "r²SCAN relaxation, 128 runs (170 atoms): 118 to 1,296 s each on 16 vCPUs (AMD EPYC, Intel Xeon).", "HSE06 single point, 4 runs (170 atoms): 442 to 1,157 s each on 16 vCPUs (AMD EPYC)."]}